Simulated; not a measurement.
{"formula": "TlPbAs3S6", "space_group": "Fdd2", "property": "spin–orbit splittings at the band edges", "method": {"name": "r²SCAN with spin–orbit coupling", "program": "dft", "known_error": "In our tests on 11 semiconductors with no atom heavier than tellurium, r²SCAN's split-off energies were typically 5% under the measured ones (in Carrier and Wei, arXiv:cond-mat/0403409), while its gaps are usually too narrow, and its spin splittings have had only one test against measurement (Sakano et al., arXiv:1205.3005)."}, "notes": ["The bands, and so the gap, were made self-consistent with spin–orbit coupling, with no atom moved.", "Coordinates of k are in the reciprocal axes of the conventional cell.", "The remaining notes are on the crystal's structure and ground state.", "Without spin–orbit coupling, the gap in r²SCAN of a compound of Pb, Bi or Po can be far wider than the real one, as it is in PbTe and Bi₂Te₃.", "With spin–orbit coupling a gap in r²SCAN is usually too narrow, so it needn't be nearer the real one than the gap without."], "caution": "The crystal's structure or ground state is in some doubt; see the notes after the results.", "values": {"r²SCAN_gap_without_the_coupling_eV": 1.98, "r²SCAN_gap_with_the_coupling_eV": 1.77, "valence_top_at": "near k = (0.36, 0.81, 0.47)", "conduction_bottom_at": "near k = (0.06, 0.94, 0.56)", "valence_spin_splitting_meV": 6, "valence_spin_splitting_coefficient_α_eV_Å": 0.1, "conduction_spin_splitting_meV": 31}, "structure": {"cell": {"a": 15.639, "b": 48.373, "c": 5.969}, "sites": [["Tl", "16b", 0.0439, 0.2173, 0], ["Pb", "16b", 0.0215, 0.1224, 0.063], ["As", "16b", 0.0113, 0.0333, 0.1688], ["As", "16b", 0.0504, 0.1671, 0.5677], ["As", "16b", 0.0957, 0.0756, 0.6033], ["S", "16b", 0.0019, 0.4595, 0.041], ["S", "16b", 0.0307, 0.3706, 0.0077], ["S", "16b", 0.0445, 0.2974, 0.9732], ["S", "16b", 0.1051, 0.4955, 0.6641], ["S", "16b", 0.1095, 0.3316, 0.5018], ["S", "16b", 0.1166, 0.4181, 0.5122]], "relaxed_in": "r²SCAN", "starting_structure": "a measured one from the Crystallography Open Database"}, "ground_state": {"method": "r²SCAN", "program": "dft", "energy_above_hull_meV_per_atom": 0, "magnetic_order": "none"}, "notes_on_the_results": {"notes": ["Without the coupling, neither edge is a threefold level that lies clear of the other bands, so no split-off energy is given.", "Spins at the valence edge: the band's two branches lie 5.7 meV apart. The edge lies 0.074 Å⁻¹ from the zone-boundary point k = (0.5, 0.5, 0.5), where time reversal makes them meet, and 2.4 meV higher than the band there. Near that point they part by 2αk, with a linear coefficient α of 0.10 eV Å roughly along [3 1 −1], under 0.05 roughly along [0 0 1], and next to nothing at right angles to both. The edge's offset is partly in a direction with less splitting, and parts the levels only as 0.038 Å⁻¹ would at the largest α. The spins mix Rashba's pattern with Dresselhaus's. Their component along any one axis makes up at most 83% of their squared length, with each direction of k weighted by its splitting squared. The points that are equivalent to it, or nearly, have other axes, and over them all the share is 66%. Rashba's pattern makes up 42% of the spins' squared length, with the same weights.", "Spins at the conduction edge: the band's two branches lie 31 meV apart. The edge lies 0.197 Å⁻¹ from the zone-boundary point k = (0.5, 0.5, 0.5), where time reversal makes them meet, and 18 meV lower than the band there. Near that point they part by 2αk, with α of 0.33 eV Å roughly along [0 0 1] and next to nothing across it. But the edge lies in a direction in which they part far less, so it has been moved by something else, and no linear coefficient describes it.", "The remaining notes are on the crystal's structure and ground state.", "Its volume ends 5% larger than in the measured structure from which it began, which is beyond the usual error.", "The ground state's band edges weren't searched for again with spin–orbit coupling, so its gap with that may be too wide."]}, "run_times": {"this_property": ["r²SCAN+SOC single point with band energies (44 atoms, 15 k-points, with a search for the band edges over many further k-points): 5.5 min on 16 vCPUs (AMD EPYC)."]}}